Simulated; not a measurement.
{"formula": "FrP3O8", "space_group": "P-3", "property": "electric field gradients and quadrupole couplings", "method": {"name": "r²SCAN", "program": "dft", "known_error": "In our tests on 74 crystals, 83 quadrupole couplings of various elements lay typically 10% from the measured ones, and within 25% four times in five, though small ones can be far off."}, "notes": ["The gradients are for atoms at rest. Vzz is the tensor's principal value of largest size. A coupling is the size of eQVzz/h, for the isotope's tabulated quadrupole moment Q (Stone, IAEA, INDC(NDS)-0833, 2021). A site's number counts its element's sites in the structure's order.", "We haven't compared a gradient at Fr with measurement, so the known error doesn't cover it.", "The values leave out spin–orbit coupling.", "The remaining notes are on the crystal's structure and ground state.", "Nearly all the compounds of Fr from which the hull is built are copies of like elements' compounds, so a missing competing phase is likelier than usual.", "The gap in r²SCAN is typically 20 to 30% too narrow, by our tests."], "values": {"sites": {"Fr": {"Vzz_1e21_V_per_m2": -2.71, "asymmetry": 0.0}, "P1": {"Vzz_1e21_V_per_m2": 0.35, "asymmetry": 0.0}, "P2": {"Vzz_1e21_V_per_m2": -5.92, "asymmetry": 0.0}, "O1": {"Vzz_1e21_V_per_m2": 7.79, "asymmetry": 0.0, "Vzz_axis": "along c (towards a neighbouring P)", "isotope": "17O", "quadrupole_coupling_size_MHz": 4.82, "highest_NQR_line_MHz": 1.45}, "O2": {"Vzz_1e21_V_per_m2": 15.2, "asymmetry": 0.37, "Vzz_axis": "at 21° to its shortest bond (to P)", "isotope": "17O", "quadrupole_coupling_size_MHz": 9.4, "highest_NQR_line_MHz": 2.75}}}, "structure": {"cell": {"a": 4.558, "c": 9.474}, "sites": [["Fr", "1a", 0, 0, 0], ["P", "1b", 0, 0, 0.5], ["P", "2d", "1/3", "2/3", 0.3364], ["O", "2d", "1/3", "2/3", 0.1803], ["O", "6g", 0.0479, 0.3218, 0.3954]], "relaxed_in": "r²SCAN", "starting_structure": "a guess, made by putting other elements into another crystal's structure, with its cell estimated from like compounds, by learned potentials and a fit to DFT's volumes"}, "ground_state": {"method": "r²SCAN", "program": "dft", "energy_above_hull_meV_per_atom": 5, "magnetic_order": "none"}, "notes_on_the_results": {"notes": ["By Löwdin's projections, O1's p orbital along the axis of Vzz holds 1.59 electrons, and the two across it 1.78 each on average; O2's p orbital along the axis of Vzz holds 1.46 electrons, and the two across it 1.82 each on average. These counts move charge from anions to cations, so they compare only between sites with like neighbours, and to about 0.03 electron. In our tests such counts followed large changes of a gradient, but not always those of about 10%."]}, "run_times": {"this_property": ["r²SCAN single point with electric field gradients (12 atoms, 243 k-points): 7 s on 4 vCPUs (AMD EPYC).", "r²SCAN single point (12 atoms, 243 k-points): 7 s on 4 vCPUs (AMD EPYC).", "Together these used 56 vCPU-seconds."]}}